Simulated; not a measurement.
{"series": "XPS lines: the passivants of one O vacancy (at O76, a vacancy of O) in a stack of amorphous SiO₂ on amorphous InGaZnO₄ (model 2), by the passivant", "what_changes": "the passivant. The atom with the hole differs too, as each member says", "about": "These values are gathered from the members' own records, and the series may have further members that aren't given here. A pair of members is compared in the methods that have both. The methods disagree on it if two put it in opposite orders, each by more than any stated margin, and it's otherwise too close to tell if one is within that margin. Signs are counted likewise. A percentage is null where the mean size is within the margin. Agreement between methods doesn't show that they're right.", "quantities": [{"quantity": "the change that the defect makes in an atom's In 3d binding energy, in eV, with the defect in charge 0", "methods_and_checks": ["XPS binding energies by ΔSCF in VASP 6.6.1, with plane waves to 420 eV and PAW potentials, in the screened hybrid HSE06, the meta-GGA r²SCAN and the GGA PBEsol, each self-consistent. A binding energy is the total energy with one core electron taken from one atom, less the ground state's, with the atoms held. The valence electrons relax about the hole. The hole is spherical and has no spin, and the other core electrons are frozen, so there are no multiplets, spin–orbit splittings, satellites or widths. The structures were relaxed beforehand in our DFT code's HSE06. The runs have the one k-point (¼, ¼, ¼). The electron leaves the cell, and the hole's periodic images are removed by this study's own solution of Komsa and Pasquarello's model, with the layers' calculated optical permittivities. That leaves a lone hole at its nearest interface, with the thick layer on each side going on for ever, and with any layer of under 8.5 Å between them as it is. No layer has free carriers. The defect has the lowest form that a search found near its site, from starts that were built by rule or proposed by learned potentials. It's named as it was built, and its bonds show what it became. Only a few of the added and near atoms have a hole. Most near ones were picked for a bond to an added atom or for the largest change of their potential in our DFT code, so they aren't typical. Each charge has the spin that a search for lower electronic states found in our DFT code, and keeps it with the hole. Of the charges that stayed at the defect, those given are up to three that HSE06 has lowest as the Fermi level crosses the upper half of the gap of amorphous InGaZnO₄, with the one at its top, and the neutral one of a bare O vacancy. None under −4 was tried, and those over +4 only for some impurities and added protons. The defect's own images are removed by that model too, with static permittivities, and its cell is lined up with the clean stack at the far atoms. Each binding energy is calculated as a difference from the same line in a gas. A shift uses no measured value. The valence edge of amorphous InGaZnO₄ is its bulk's, at the layer's middle in the clean stack, in each functional's own bands, and a crystal's includes spin–orbit coupling. Its distance from this cell's last filled level is our DFT code's, with r²SCAN's for PBEsol. A measurement from the Fermi level is higher by that level's height over the edge. Against measurements, this study's HSE06 values (r²SCAN's at metals) were off on average by 0.32 eV (28.4%) in 55 shifts of atoms at interfaces or defects (with the right sign in 50 of the 51 of 0.3 eV or more), 0.33 eV (12.1%) in 16 shifts between layers (with the right sign in 16 of the 16 of 0.3 eV or more) and 0.42 eV (42% of a typical shift of 1 eV) in 38 lines counted from another element's or from a metal's Fermi level. Our marks are 25% with nine right signs in ten for each of the first two groups, and 0.5 eV for the third. By those, the first misses. Without GeO₂'s values, whose miss led us to change Ge's PAW file, the first group was 0.29 eV (26.6%) off, and the first misses. 49 more measured values have no calculated one. A measured peak's assignment to a bonding is itself often inferred, and some were measured on another shell, as Ga's and Ge's 3d. Of the shifts in the first two groups, In's 2 were 0.20 eV (41%) off, too small. As a test of the frozen core, HSE06's shifts between gas molecules were set against all-electron ΔSCF in PySCF: In 3d was, in one shift, within 0.01 eV (1%). Each value is one atom's, in one small model, and atoms of one bonding differ by a few tenths of an eV in a glass. The core is frozen but for the hole."], "members": [{"member": "a vacancy of O, with 2 Cl (built at O76), 1.9 Å into the amorphous InGaZnO₄ from interface 1: In24, bonded to the added Cl, with bonds to five O and one Cl", "note": "With the defect in charge 0, 9 bonds beyond the defect's own atoms have formed or broken, so the changes include a rearrangement of the stack."}, {"member": "a vacancy of O, with 2 F (built at O76), 1.5 Å into the amorphous InGaZnO₄ from interface 1: In24, bonded to the added F, with bonds to five O and one F", "note": "With the defect in charge 0, 4 bonds beyond the defect's own atoms have formed or broken, so the changes include a rearrangement of the stack."}, {"member": "a vacancy of O, with 2 N in place of 2 O beside it (built at O76, O77 and O233), 1.3 Å into the amorphous InGaZnO₄ from interface 1: In24, bonded to the added N, with bonds to four O and one N", "note": "With the defect in charge 0, O134 lies 1.5 Å from its own site in the clean stack; N246 lies 1.8 Å from the site of O77, on which it was put; 7 bonds beyond the defect's own atoms have formed or broken, so the changes include a rearrangement of the stack."}]}, {"quantity": "the change that the defect makes in an atom's O 1s binding energy, in eV, with the defect in charge 0", "methods_and_checks": ["XPS binding energies by ΔSCF in VASP 6.6.1, with plane waves to 420 eV and PAW potentials, in the screened hybrid HSE06, the meta-GGA r²SCAN and the GGA PBEsol, each self-consistent. A binding energy is the total energy with one core electron taken from one atom, less the ground state's, with the atoms held. The valence electrons relax about the hole. The hole is spherical and has no spin, and the other core electrons are frozen, so there are no multiplets, spin–orbit splittings, satellites or widths. The structures were relaxed beforehand in our DFT code's HSE06. The runs have the one k-point (¼, ¼, ¼). The electron leaves the cell, and the hole's periodic images are removed by this study's own solution of Komsa and Pasquarello's model, with the layers' calculated optical permittivities. That leaves a lone hole at its nearest interface, with the thick layer on each side going on for ever, and with any layer of under 8.5 Å between them as it is. No layer has free carriers. The defect has the lowest form that a search found near its site, from starts that were built by rule or proposed by learned potentials. It's named as it was built, and its bonds show what it became. Only a few of the added and near atoms have a hole. Most near ones were picked for a bond to an added atom or for the largest change of their potential in our DFT code, so they aren't typical. Each charge has the spin that a search for lower electronic states found in our DFT code, and keeps it with the hole. Of the charges that stayed at the defect, those given are up to three that HSE06 has lowest as the Fermi level crosses the upper half of the gap of amorphous InGaZnO₄, with the one at its top, and the neutral one of a bare O vacancy. None under −4 was tried, and those over +4 only for some impurities and added protons. The defect's own images are removed by that model too, with static permittivities, and its cell is lined up with the clean stack at the far atoms. Each binding energy is calculated as a difference from the same line in a gas, and put on an absolute scale by the measured O 1s at 539.9 eV in H₂O (as given in Huang, J. Chem. Theory Comput., 20, 7990, 2024). A shift uses no measured value. The valence edge of amorphous InGaZnO₄ is its bulk's, at the layer's middle in the clean stack, in each functional's own bands, and a crystal's includes spin–orbit coupling. Its distance from this cell's last filled level is our DFT code's, with r²SCAN's for PBEsol. A measurement from the Fermi level is higher by that level's height over the edge. Against measurements, this study's HSE06 values (r²SCAN's at metals) were off on average by 0.32 eV (28.4%) in 55 shifts of atoms at interfaces or defects (with the right sign in 50 of the 51 of 0.3 eV or more), 0.33 eV (12.1%) in 16 shifts between layers (with the right sign in 16 of the 16 of 0.3 eV or more) and 0.42 eV (42% of a typical shift of 1 eV) in 38 lines counted from another element's or from a metal's Fermi level. Our marks are 25% with nine right signs in ten for each of the first two groups, and 0.5 eV for the third. By those, the first misses. Without GeO₂'s values, whose miss led us to change Ge's PAW file, the first group was 0.29 eV (26.6%) off, and the first misses. 49 more measured values have no calculated one. A measured peak's assignment to a bonding is itself often inferred, and some were measured on another shell, as Ga's and Ge's 3d. Of the shifts in the first two groups, O's 12 were 0.50 eV (32.1%) off. As a test of the frozen core, HSE06's shifts between gas molecules were set against all-electron ΔSCF in PySCF: O 1s was, on average over 15 shifts, 0.02 eV (1%) off. Each value is one atom's, in one small model, and atoms of one bonding differ by a few tenths of an eV in a glass. The core is frozen but for the hole."], "members": [{"member": "a vacancy of O, with 2 Cl (built at O76), 1.9 Å into the amorphous InGaZnO₄ from interface 1: O86, 2.9 Å from the defect's centre, with bonds to two Ga and one Zn", "note": "With the defect in charge 0, 9 bonds beyond the defect's own atoms have formed or broken, so the changes include a rearrangement of the stack.", "HSE06": -0.4}, {"member": "a vacancy of O, with 2 F (built at O76), 1.5 Å into the amorphous InGaZnO₄ from interface 1: O186, 3.2 Å from the defect's centre, with bonds to one Si and one Zn", "note": "With the defect in charge 0, 4 bonds beyond the defect's own atoms have formed or broken, so the changes include a rearrangement of the stack."}, {"member": "a vacancy of O, with 2 N in place of 2 O beside it (built at O76, O77 and O233), 1.3 Å into the amorphous InGaZnO₄ from interface 1: O134, 4.0 Å from the defect's centre, with bonds to one In and one Si", "note": "With the defect in charge 0, O134 lies 1.5 Å from its own site in the clean stack; N246 lies 1.8 Å from the site of O77, on which it was put; 7 bonds beyond the defect's own atoms have formed or broken, so the changes include a rearrangement of the stack.", "PBEsol": 0.4}]}]}